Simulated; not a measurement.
{"formula": "Zr4ZnAlC2", "space_group": "P-6m2", "property": "orbital make-up of the electronic states", "method": {"name": "r²SCAN, with Löwdin's projections of the states", "program": "our DFT code", "known_error": "In our tests on 61 crystals, our DFT code and VASP agreed within 0.05 eV on a centre and 1 point on a share nine times in ten, but another choice of orbitals often changes a share by 10 to 60% of itself, and typically moves a centre by 0.1 eV, or by 0.3 for an early metal's d and 0.7 for a metal's p."}, "notes": ["Our DFT code projects the states on free atoms' orbitals, made orthogonal by Löwdin's method, and our own script averages over energy, so counts and shares are approximate.", "A shell's centre is the mean energy of the middle 80% of its filled states, over all its element's atoms, and its marks are the means around their 10% and 90% points. Its count includes its share of the bonds, so a formally empty shell has one too.", "In our tests against measurement (in arXiv:1505.05245 and arXiv:2007.11150), r²SCAN put the d states of Zn and Cd 1.6 to 3.2 eV too high.", "Energies are from the Fermi level, and states are counted down to −17 eV. A shell may have gaps between its marks, so its centre is a mean and needn't be a level. Weight in a distant band can pull a mark far out, and the centre too.", "Densities of states are of both spins, and are converged to about 5%, except beside narrow peaks and in dips. Those at the Fermi level are averaged over about 0.1 eV, so beside a steep edge they take in its tail.", "The rest of the states lies in shells that aren't named, such as most elements' outer s, or in no orbital, as between the atoms. Most metals' empty p shells aren't projected on, so their neighbours' counts and shares take in part of that weight."], "structure": {"cell": {"a": 3.315, "c": 14.496}, "sites": [["Zr", "2g", 0, 0, 0.336], ["Zr", "2h", "1/3", "2/3", 0.1605], ["Zn", "1a", 0, 0, 0], ["Al", "1d", "1/3", "2/3", 0.5], ["C", "2i", "2/3", "1/3", 0.2482]], "relaxed_in": "r²SCAN", "starting_structure": "a calculated one from the Open Quantum Materials Database"}, "values": {"filled_shells": {"Zr 4d": {"electrons_per_atom": 2.9, "centre_eV": -2.21, "lower_mark_eV": null, "upper_mark_eV": -0.4}, "Zn 3d": {"electrons_per_atom": 9.9, "centre_eV": -6.77, "lower_mark_eV": -6.9, "upper_mark_eV": -6.7}, "Al 3p": {"electrons_per_atom": 2.2, "centre_eV": -1.86, "lower_mark_eV": -5.3, "upper_mark_eV": -0.5}, "C 2p": {"electrons_per_atom": 3.3, "centre_eV": -3.03, "lower_mark_eV": -4.2, "upper_mark_eV": -2.0}}, "states_at_the_fermi_level_per_eV_per_atom": 0.65, "mean_states_per_eV_per_atom_in_ranges_from_the_fermi_level": {"−1.5 to 0 eV": 0.69, "−0.3 to 0 eV": 0.66, "0 to 0.3 eV": 0.47, "0 to 1.5 eV": 0.37}, "shares_at_the_fermi_level_percent": {"Zr 4d": 68, "C 2p": 6, "Al 3p": 5, "the rest": 21}, "states_at_the_fermi_level_per_eV_per_atom_of_its_element": {"Zr 4d": 0.88, "Zn 3d": 0.018, "Al 3p": 0.23, "C 2p": 0.15}}, "ground_state": {"method": "r²SCAN", "program": "our DFT code", "energy_above_hull_meV_per_atom": 92, "magnetic_order": "none"}, "notes_on_the_results": {"notes": ["Part of Zr 4d lies far down, among the s bands, which pull its lower mark down to −6.6 eV, so that isn't given as a value.", "Within 1.5 eV of the Fermi level the density of states, per eV and atom and averaged over about 0.1 eV, is highest (1.07) at −0.60 eV. It stays above half of that from −1.38 to −0.43 eV. Within 1.5 eV of the Fermi level it is lowest (0.22) at the lower end of that range."]}, "run_times": {"this_property": ["Our DFT code, r²SCAN single point with density of states (8 atoms, 432 k-points, 2,645-point k-mesh for the density of states): 57 s on 4 vCPUs (Intel Xeon)."]}}